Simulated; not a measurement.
{"material": "WSSe on PtSeTe", "family": "stacked monolayers of transition-metal dichalcogenides", "design": {"first": "PtSeTe", "second": "WSSe"}, "what": "The band offsets of one monolayer on another. The barrier for an electron is the second sheet's conduction edge less the first's, and for a hole the first's valence edge less the second's. Where a sheet's two faces are of different elements, the one named last faces the other sheet. A polar sheet's free structure may be given either way up. No sheet's stability was tested. Structures are Cartesian, in Å.", "method": "Each free sheet is relaxed in r²SCAN+rVV10 within its structure type, after a rough relaxation in PBEsol. Its band edges against the vacuum are HSE06's, with r²SCAN's shift by spin–orbit coupling. A slightly strained common cell, relaxed in r²SCAN+rVV10, adds the dipole that joining makes. It stands for a twisted or incommensurate stack, on which the spacing and binding depend. The sheets' mixing of states and screening of each other are left out, as are excitons, and an alloy is one ordered cell. All is in VASP, without spin polarisation.", "check_against_measurements": {"summary": "Five measured barriers for electrons, all between dichalcogenides of Mo, W or Pt, were missed by 0.07 eV on average, and the difference between two that share a sheet by 0.13 eV, against 0.29 for predicting no change. Three are differences of excitons' energies that neglect their binding, so are probably too small (Baranowski 2017, Catanzaro 2023, Zhao 2024), one is converted from a valence offset (Li 2021, with Goryca 2019's gaps), and the only one from tunnelling spectra was missed by 0.26 eV (Zhang 2025). No polar sheet, no sheet of Zr, Hf or Pd, and no gap or binding energy was checked.", "properties": {"barrier for electrons": {"bar": "missed, with only five measured junctions and four independent changes, where it asks for six of each (their error in a change was 0.13 eV, against 0.29 for predicting none)", "least_change_taken_as_resolved": "0.3 eV"}}, "failed": {"barrier for holes": "an error in a change of 1.12 eV, against a bar of 0.35 and 1.07 for predicting no change, mostly through three doubtful measurements among nine"}}, "first": {"name": "PtSeTe", "formula": "PtTeSe", "structure_type": "octahedra, like CdI₂", "edges_against_the_facing_vacuum_eV": {"r2SCAN": {"valence": -4.976, "conduction": -3.849}, "HSE06": {"valence": -5.115, "conduction": -3.682}, "HSE06_with_spin_orbit_shift": {"valence": -4.844, "conduction": -3.713}}, "edges_in_this_cell's_zone": ["Γ", "0.82 Å⁻¹ from Γ"], "gap_eV": 1.131, "least_direct_gap_eV": 1.656, "vacuum_rise_from_far_to_facing_side_eV": -0.883, "before_relaxing": {"symbols": ["Se", "Pt", "Te"], "cell": [[3.6608, 0.0, 0.0], [-1.8304, 3.170346, 0.0], [0.0, 0.0, 17.188142]], "positions": [[-0.0, 2.113564, 7.0], [0.0, 0.0, 8.444454], [1.8304, 1.056782, 10.188142]]}, "relaxed": {"symbols": ["Se", "Pt", "Te"], "cell": [[3.832608, 0.0, 0.0], [-1.916304, 3.319136, 0.0], [0.0, 0.0, 16.727501]], "positions": [[-0.0, 2.212757, 7.0], [-0.0, 0.0, 8.309944], [1.916304, 1.106379, 9.727501]]}}, "second": {"name": "WSSe", "formula": "WSeS", "structure_type": "trigonal prisms, like MoS₂", "edges_against_the_facing_vacuum_eV": {"r2SCAN": {"valence": -5.272, "conduction": -3.432}, "HSE06": {"valence": -5.459, "conduction": -3.272}, "HSE06_with_spin_orbit_shift": {"valence": -5.229, "conduction": -3.325}}, "edges_in_this_cell's_zone": ["K", "K"], "gap_eV": 1.904, "least_direct_gap_eV": 1.904, "vacuum_rise_from_far_to_facing_side_eV": -0.709, "before_relaxing": {"symbols": ["S", "W", "Se"], "cell": [[3.1702, 0.0, 0.0], [-1.5851, 2.745474, 0.0], [0.0, 0.0, 17.387262]], "positions": [[0.0, 1.830316, 7.0], [0.0, 0.0, 8.583144], [0.0, 1.830316, 10.387262]]}, "relaxed": {"symbols": ["S", "W", "Se"], "cell": [[3.237731, 0.0, 0.0], [-1.618866, 2.803957, 0.0], [0.0, 0.0, 17.230382]], "positions": [[-0.0, 1.869305, 7.0], [-0.0, 0.0, 8.529773], [-0.0, 1.869305, 10.230382]]}}, "alignment": "type I, with both carriers lowest in PtSeTe", "barriers_from_first_into_second_eV": {"electron": 0.388, "hole": 0.384}, "stack": {"principal_strains": [[-0.0122, -0.0122], [0.0126, 0.0126]], "spacing_A": 3.704, "rigid_binding_meV_per_A2": 15.82, "rise_of_second_sheet_by_the_dipole_eV": 0.001, "before_relaxing": {"symbols": ["Se", "Pt", "Te", "Se", "Pt", "Te", "Se", "Pt", "Te", "S", "W", "Se", "S", "W", "Se", "S", "W", "Se", "S", "W", "Se"], "cell": [[6.557372, 0.0, 0.0], [3.278687, 5.678851, 0.0], [0.0, 0.0, 23.386883]], "positions": [[2.18579, 0.0, 7.0], [0.0, 0.0, 8.309944], [4.371582, 3.7859, 9.727501], [5.464477, 1.89295, 7.0], [3.278686, 1.89295, 8.309944], [4.371582, -0.0, 9.727501], [2.185791, 3.7859, 7.0], [6.557373, 3.7859, 8.309944], [1.092896, 1.89295, 9.727501], [3.588686, 2.06295, 16.386883], [1.949343, 3.009425, 14.85711], [3.588686, 2.06295, 13.156501], [6.867373, 2.06295, 16.386883], [5.228029, 3.009425, 14.85711], [6.867373, 2.06295, 13.156501], [5.22803, 4.902375, 16.386883], [0.31, 0.17, 14.85711], [5.22803, 4.902375, 13.156501], [8.506716, 4.902375, 16.386883], [3.588686, 0.17, 14.85711], [8.506716, 4.902375, 13.156501]]}, "relaxed": {"symbols": ["Se", "Pt", "Te", "Se", "Pt", "Te", "Se", "Pt", "Te", "S", "W", "Se", "S", "W", "Se", "S", "W", "Se", "S", "W", "Se"], "cell": [[6.557372, 0.0, 0.0], [3.278687, 5.678851, 0.0], [0.0, 0.0, 23.68134]], "positions": [[2.184701, -0.001182, 7.000312], [-0.00037, -0.000357, 8.333622], [4.36919, 3.781521, 9.777164], [5.465968, 1.892765, 7.0], [3.278745, 1.892932, 8.327446], [4.366958, 0.004461, 9.775866], [2.184667, 3.787052, 7.000033], [6.556904, 3.786175, 8.332513], [1.099484, 1.892681, 9.772024], [3.587926, 2.062867, 16.679977], [1.949385, 3.008298, 15.165635], [3.589019, 2.0618, 13.473817], [6.866146, 2.063244, 16.68134], [5.226123, 3.010384, 15.165564], [6.863483, 2.064721, 13.48374], [5.227905, 4.903037, 16.680566], [0.310618, 0.16967, 15.166282], [5.231823, 4.905406, 13.477467], [8.506589, 4.902097, 16.680787], [3.589849, 0.169753, 15.16486], [8.510732, 4.899374, 13.479744]]}}, "run_times": ["r²SCAN+rVV10 relaxation of a free sheet in VASP, on 8×8 k-points (3 atoms): 278 s on 16 vCPUs (AMD EPYC).", "r²SCAN and HSE06 bands of a free sheet in VASP, on 12×12 k-points (3 atoms): 87 s on 16 vCPUs (Intel Xeon).", "r²SCAN bands of a free sheet with spin–orbit coupling in VASP, on 24×24 k-points (3 atoms): 518 s on 16 vCPUs (AMD EPYC).", "r²SCAN+rVV10 relaxation of a free sheet in VASP, on 10×10 k-points (3 atoms): 328 s on 16 vCPUs (Intel Xeon).", "r²SCAN and HSE06 bands of a free sheet in VASP, on 18×18 k-points (3 atoms): 591 s on 16 vCPUs (AMD EPYC).", "r²SCAN bands of a free sheet with spin–orbit coupling in VASP, on 36×36 k-points (3 atoms): 524 s on 16 vCPUs (AMD EPYC).", "r²SCAN+rVV10 search for the stack's spacing in VASP, on 4×4 k-points (21 atoms): 1,477 s on 16 vCPUs (AMD EPYC).", "r²SCAN+rVV10 relaxation of the stack in VASP, on 4×4 k-points (21 atoms): 544 s on 16 vCPUs (Intel Xeon).", "r²SCAN+rVV10 energy and dipole of the stack in VASP, on 4×4 k-points (21 atoms): 256 s on 16 vCPUs (AMD EPYC).", "r²SCAN+rVV10 energy and dipole of the stack's lower sheet in VASP, on 4×4 k-points (9 atoms): 188 s on 16 vCPUs (AMD EPYC).", "r²SCAN+rVV10 energy and dipole of the stack's upper sheet in VASP, on 4×4 k-points (12 atoms): 233 s on 16 vCPUs (AMD EPYC)."]}